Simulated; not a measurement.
{"formula": "PdSn2", "space_group": "I4_1/acd", "property": "core-level shift in X-ray photoemission", "of": {"line": "Sn 3d", "reference": "white tin, in space group 141"}, "method": {"name": "r²SCAN without spin–orbit coupling, with a core electron lifted to the Fermi level on one atom in a supercell of 96 atoms, and the valence electrons relaxed (ΔSCF). Our own script subtracts the reference crystal's result", "program": "VASP 6.6.1", "known_error": "In our tests on 43 lines of metals it missed the measured shifts by 0.3 eV on average, and Pd's and Pt's in intermetallics were about 0.6 too high."}, "notes": ["The sites of Sn are numbered as the structure lists them, and a value without a site is the mean over its atoms.", "A positive shift is a higher binding energy than the reference's. The initial-state part is from the level's depth in the ground state, and the screening part is positive where the hole is screened less well than in the reference. Satellites, vibrations and surfaces are left out.", "The level's depth is from the crystal's own cell, and the screening part from two runs of the supercell with the same settings, with the hole and without. There the hole's atom is a species of its own, and the others may have softer PAW files.", "The reference was calculated at its measured structure.", "The remaining notes are on the crystal's structure and ground state.", "A real form can lie above another if it is made at high pressure or temperature. DFT can also misrank two forms, as r²SCAN puts rutile above anatase, and hcp Co above bcc."], "structure": {"origin_choice": 2, "cell": {"a": 6.532, "c": 24.562}, "sites": [["Pd", "16d", 0, 0.25, 0.3166], ["Sn", "16e", 0.2509, 0, 0.25], ["Sn", "16f", 0.1589, 0.4089, 0.125]], "relaxed_in": "r²SCAN", "starting_structure": "a measured one from the Crystallography Open Database"}, "values": {"binding_energy_from_the_fermi_level_eV": 485.22, "binding_energy_shift_eV": 0.32, "initial_state_part_eV": 0.21, "screening_part_eV": 0.11, "binding_energy_from_the_fermi_level_by_site_eV": {"Sn1": 485.18, "Sn2": 485.26}, "binding_energy_shift_by_site_eV": {"Sn1": 0.28, "Sn2": 0.36}, "initial_state_part_by_site_eV": {"Sn1": 0.19, "Sn2": 0.24}, "screening_part_by_site_eV": {"Sn1": 0.09, "Sn2": 0.12}, "counted_from": "the Fermi level", "reference_counted_from": "the Fermi level"}, "ground_state": {"method": "r²SCAN", "program": "our DFT code", "energy_above_hull_meV_per_atom": 7, "magnetic_order": "none"}, "notes_on_the_results": {"notes": ["The remaining notes are on the crystal's structure and ground state.", "The crystal lies 7 meV per atom above another structure of this formula, one built by analogy with a form of PtSn₂, in space group Fm-3m."]}, "run_times": {"this_property": ["VASP, r²SCAN ground state with its core levels, 2 runs: 51 s (2 atoms, 4,320 k-points) and 16 min (24 atoms, 243 k-points) on 16 vCPUs.", "VASP, r²SCAN ΔSCF core-level binding energy from a ground state and a core-hole run, 3 runs: from 2.8 min (32 atoms, 3×3×3 k-mesh) to 52 min (96 atoms, 16 k-points) on 16 vCPUs (AMD EPYC), summing to 92 min.", "Together these used 29 vCPU-hours.", "Its runs, timed or not, include those on its reference."]}}